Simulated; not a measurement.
{"material": "amorphous SiO₂/largely crystalline HfO₂ with an oxide layer of 50% Ge and 50% Ti", "family": "dipole layers between amorphous silica and largely crystalline hafnia", "design": {"dopant": "Ge", "codopant": "Ti", "share": 50}, "added_cations_1e14_per_cm2": {"Ge": 3.63, "Ti": 3.63}, "method": "Learned potentials made this structure. NEP89 quenched the two films, and PET-MAD relaxed them, and then, with every mass set to 25 u, melted the middle of the stack at 5000 K, held it at 3200 K for 4.5 ps, cooled it to 1400 K in 9 ps and then to 100 K, and relaxed it. r²SCAN at 500 eV (PAW, Γ point, dipole correction) then relaxed it for up to 12 steps, towards 0.12 eV/Å. Atoms tagged 0 stayed where the potentials put them, and those tagged 2 moved as one body. The undoped stacks' and crystalline oxides' values were calculated beforehand in the DFT code, with the same PAW files. A threshold shift is the vacuum step of a blank, which is the same stack with a layer of HfO₂, less this stack's.", "check_against_measurements": "This method missed its check: for six elements, differences between mean shifts were 0.32 V off, where 0.25 was allowed and predicting no change gives 0.44. That supports a large change's direction, and not its size. The other quantities are unchecked. No measured shift was compared for Ge. Measured with Ti alone, in other stacks: about +0.25 V for 1 nm of its oxide (Maeng et al., Applied Physics Letters 96, 082905, 2010).", "limits": "There is no silicon channel, gate metal or fixed charge, and the layer was put at the interface by hand. The potentials have no explicit long-range electrostatics. PET-MAD's energies favour large dipoles more than r²SCAN's do, so it probably exaggerates differences between layers. The slab's free faces can set its gap. The melt's height is fixed by an assumed volume for each oxide, which the added thickness mostly repeats.", "note": "This is one small glass. Its step scatters from glass to glass by 0.6 to 1.2 V, depending on the layer, so only the mean of many is a prediction. A state's shares are as the DFT code divides it among the atoms, and another division would give other shares.", "zero_of_the_shifts": "The blank only adds HfO₂ to HfO₂, which should shift nothing, yet its vacuum step lies 0.26 ± 0.05 V from that of the stack with no layer, for an unknown cause. So the zero of these shifts is unsure by about that much, and those from the blank were mostly more negative than the measured ones. This layer's mean shift is negative from the blank and positive from the stack with no layer, so the calculation doesn't show which way it moves a threshold.", "threshold_shift_of_all_cells_V": {"mean": -0.12, "standard_error": 0.07, "cells": 124, "mean_from_the_stack_with_no_layer": 0.134}, "r2SCAN": {"vacuum_step_hafnia_less_silica_eV": -1.052, "slab_gap_eV": 3.534, "highest_filled_state_shares": {"O": 0.95, "Si": 0.03, "Hf": 0.0, "Ti": 0.0, "Ge": 0.02}, "lowest_empty_state_shares": {"O": 0.2, "Si": 0.01, "Hf": 0.01, "Ti": 0.78, "Ge": 0.0}, "threshold_shift_V": -0.366, "largest_force_left_eV_per_angstrom": 0.041, "dopants": {"Ge": {"effective_coordination_number": 3.74, "oxygen_bond_angstrom": 1.741, "share_of_its_oxygens_on_Si": 0.4, "share_of_its_oxygens_on_Hf": 0.33}, "Ti": {"effective_coordination_number": 4.11, "oxygen_bond_angstrom": 1.84, "share_of_its_oxygens_on_Si": 0.4, "share_of_its_oxygens_on_Hf": 0.2}}, "Si_O_Si_bridges": 42, "oxygens_on_one_Si": 13, "O_O_bonds": 0}, "structure_from_the_learned_potentials": {"cell_angstrom": [10.5, 10.5, 29.0], "elements": "O O O O O O Si O O O O O Si Si O O Si O O Si O O Si Si O O O Si O Si Si O O O O O Si O O O Si O O Si Si Si O Si Si Si Si Si O O Si Si O O O O O Si O O Si O O O O O O O Hf O Hf Hf O Hf Hf Hf O Hf O O O O O O O Hf Hf O Hf Hf O O O O Hf O O O Hf O O O O Hf O O O O O Hf O O O Hf Hf Hf O Hf O O O Hf Hf O O O O O O O O O O Hf Hf O O O Hf O O O O O O O O Ti O O O Ge O O Ti O Ti Ge Ge Ti O O O Ge", "tags": "110111010000111101000011111101010110011010100010111110011111100110000001211121212222122121212111212211212112111221112111122221221122122221211122111111111111111111111111", "positions_angstrom": [[0.428, 2.357, 12.008], [3.571, 4.177, 12.631], [5.738, 10.232, 6.268], [5.096, 6.08, 16.375], [0.007, 0.204, 13.506], [5.047, 2.209, 9.726], [6.43, 6.566, 7.496], [10.272, 6.344, 11.626], [1.25, 0.537, 7.381], [0.655, 1.933, 5.26], [3.642, 8.702, 6.706], [6.142, 5.999, 9.018], [7.033, 3.798, 12.889], [5.185, 6.909, 9.979], [10.049, 1.494, 9.21], [5.132, 9.371, 12.786], [0.728, 7.141, 7.897], [2.278, 1.881, 9.384], [9.621, 7.134, 5.35], [8.644, 1.46, 8.235], [10.139, 5.967, 7.654], [3.02, 0.403, 5.588], [4.549, 5.467, 12.749], [4.798, 7.092, 15.188], [7.635, 8.531, 12.54], [6.244, 0.492, 11.044], [9.005, 8.303, 10.316], [9.044, 5.299, 11.467], [0.461, 9.756, 5.155], [6.463, 8.911, 13.583], [0.999, 1.764, 8.417], [4.615, 6.197, 11.3], [2.16, 6.698, 7.244], [0.891, 7.425, 9.483], [6.475, 3.314, 11.452], [4.944, 6.432, 6.781], [1.363, 0.512, 5.764], [7.578, 2.326, 9.095], [1.714, 9.492, 19.886], [7.773, 0.113, 8.009], [3.808, 1.209, 9.511], [8.379, 9.39, 5.838], [7.044, 2.681, 14.055], [7.14, 9.61, 6.895], [4.124, 10.233, 6.645], [3.674, 7.267, 7.416], [4.636, 1.401, 12.936], [10.28, 2.947, 6.245], [10.48, 7.735, 10.78], [7.634, 7.853, 11.071], [0.621, 9.212, 13.316], [6.633, 2.002, 10.463], [9.515, 4.179, 10.352], [0.056, 8.493, 7.301], [9.87, 8.713, 5.848], [4.9, 0.199, 11.877], [2.052, 1.874, 13.893], [0.666, 8.819, 11.744], [6.016, 5.0, 13.278], [7.758, 6.223, 11.145], [10.24, 8.13, 14.165], [9.252, 5.818, 6.298], [8.962, 2.128, 6.783], [6.186, 8.137, 10.4], [0.481, 1.753, 13.542], [9.746, 4.379, 5.654], [3.961, 7.389, 9.012], [6.796, 8.162, 7.559], [7.65, 5.815, 6.703], [4.055, 0.388, 8.139], [0.745, 3.134, 7.561], [3.684, 0.172, 10.787], [5.203, 6.761, 22.315], [8.948, 1.78, 20.217], [5.247, 0.601, 18.289], [8.615, 5.709, 18.608], [5.202, 2.877, 23.788], [6.92, 8.403, 19.702], [3.452, 4.173, 23.418], [1.687, 0.388, 18.323], [1.703, 2.877, 23.79], [6.954, 9.424, 23.416], [10.453, 0.394, 22.03], [6.952, 2.923, 21.834], [8.725, 7.014, 20.192], [5.205, 8.129, 23.786], [5.202, 0.069, 23.84], [3.457, 4.542, 17.938], [3.45, 2.922, 21.833], [1.65, 5.902, 18.449], [3.452, 9.423, 23.416], [8.623, 8.118, 16.334], [6.95, 4.173, 23.418], [10.49, 3.166, 19.713], [8.405, 3.146, 16.52], [1.713, 4.375, 19.809], [3.452, 0.395, 22.026], [9.796, 5.516, 15.621], [8.7, 6.759, 22.316], [10.456, 8.174, 21.83], [5.344, 9.625, 19.892], [8.602, 9.557, 19.788], [10.453, 9.421, 23.417], [1.76, 1.792, 20.124], [3.454, 5.646, 22.029], [1.497, 3.786, 16.296], [6.916, 4.549, 18.216], [1.702, 6.759, 22.314], [8.241, 1.594, 11.353], [0.064, 1.846, 18.142], [10.295, 4.521, 18.079], [8.703, 8.128, 23.787], [8.702, 0.07, 23.845], [6.888, 3.214, 19.747], [3.554, 9.963, 18.263], [5.22, 7.068, 20.155], [10.453, 2.921, 21.836], [8.92, 0.641, 18.512], [10.422, 8.41, 19.689], [3.423, 3.182, 19.75], [5.102, 4.335, 19.899], [5.204, 1.51, 22.315], [3.454, 8.172, 21.831], [1.702, 5.319, 23.841], [5.202, 5.319, 23.843], [5.244, 5.843, 18.365], [1.702, 1.509, 22.318], [8.704, 2.878, 23.791], [4.065, 8.45, 15.739], [7.075, 1.578, 18.63], [8.699, 5.319, 23.844], [6.951, 5.645, 22.028], [1.531, 6.976, 20.143], [6.956, 8.174, 21.83], [1.702, 8.127, 23.785], [6.955, 0.397, 22.028], [1.703, 0.068, 23.843], [3.553, 8.521, 19.73], [10.451, 4.173, 23.42], [10.344, 6.996, 18.145], [6.987, 7.0, 18.279], [8.684, 4.285, 20.032], [8.704, 1.51, 22.319], [10.45, 5.645, 22.03], [5.011, 1.795, 20.044], [3.385, 7.03, 18.376], [6.619, 9.554, 17.703], [8.484, 0.504, 16.444], [1.462, 7.547, 16.22], [3.99, 6.449, 13.92], [6.204, 7.654, 14.562], [7.32, 1.93, 15.697], [10.458, 9.791, 18.175], [1.88, 10.427, 16.353], [6.981, 10.05, 14.654], [3.106, 3.328, 16.678], [5.79, 1.458, 16.472], [2.127, 9.139, 13.895], [3.614, 2.672, 13.641], [10.158, 2.638, 14.605], [10.107, 3.764, 16.09], [7.586, 9.477, 16.219], [2.408, 8.957, 15.619], [10.165, 7.297, 15.772], [8.576, 4.383, 12.733], [4.124, 3.234, 15.311], [3.304, 2.014, 17.907], [9.561, 2.549, 10.984]]}, "structure_after_r2SCAN": {"cell_angstrom": [10.5, 10.5, 29.0], "elements": "O O O O O O Si O O O O O Si Si O O Si O O Si O O Si Si O O O Si O Si Si O O O O O Si O O O Si O O Si Si Si O Si Si Si Si Si O O Si Si O O O O O Si O O Si O O O O O O O Hf O Hf Hf O Hf Hf Hf O Hf O O O O O O O Hf Hf O Hf Hf O O O O Hf O O O Hf O O O O Hf O O O O O Hf O O O Hf Hf Hf O Hf O O O Hf Hf O O O O O O O O O O Hf Hf O O O Hf O O O O O O O O Ti O O O Ge O O Ti O Ti Ge Ge Ti O O O Ge", "tags": "110111010000111101000011111101010110011010100010111110011111100110000001211121212222122121212111212211212112111221112111122221221122122221211122111111111111111111111111", "positions_angstrom": [[0.425, 2.424, 12.012], [3.543, 4.202, 12.581], [5.738, 10.232, 6.268], [5.134, 6.144, 16.337], [0.016, 0.261, 13.482], [5.042, 2.23, 9.713], [6.43, 6.566, 7.496], [10.268, 6.387, 11.613], [1.25, 0.537, 7.381], [0.655, 1.933, 5.26], [3.642, 8.702, 6.706], [6.142, 5.999, 9.018], [7.029, 3.841, 12.863], [5.194, 6.928, 9.972], [10.047, 1.501, 9.203], [5.151, 9.395, 12.764], [0.728, 7.141, 7.897], [2.282, 1.891, 9.373], [9.621, 7.134, 5.35], [8.644, 1.46, 8.235], [10.139, 5.967, 7.654], [3.02, 0.403, 5.588], [4.523, 5.488, 12.734], [4.828, 7.125, 15.126], [7.665, 8.59, 12.488], [6.25, 0.525, 11.03], [9.017, 8.33, 10.266], [9.04, 5.344, 11.45], [0.461, 9.756, 5.155], [6.487, 8.922, 13.543], [0.999, 1.764, 8.417], [4.625, 6.242, 11.303], [2.16, 6.698, 7.244], [0.904, 7.44, 9.477], [6.486, 3.352, 11.422], [4.944, 6.432, 6.781], [1.363, 0.512, 5.764], [7.575, 2.337, 9.079], [1.776, 9.653, 19.825], [7.773, 0.113, 8.009], [3.809, 1.22, 9.504], [8.379, 9.39, 5.838], [7.077, 2.734, 14.031], [7.14, 9.61, 6.895], [4.124, 10.233, 6.645], [3.674, 7.267, 7.416], [4.65, 1.437, 12.922], [10.28, 2.947, 6.245], [10.484, 7.771, 10.761], [7.645, 7.896, 11.03], [0.643, 9.276, 13.283], [6.63, 2.031, 10.446], [9.51, 4.214, 10.343], [0.056, 8.493, 7.301], [9.87, 8.713, 5.848], [4.91, 0.228, 11.871], [2.05, 1.929, 13.9], [0.665, 8.87, 11.714], [5.985, 5.011, 13.266], [7.759, 6.267, 11.118], [10.283, 8.194, 14.146], [9.252, 5.818, 6.298], [8.962, 2.128, 6.783], [6.193, 8.167, 10.362], [0.479, 1.813, 13.546], [9.746, 4.379, 5.654], [3.961, 7.389, 9.012], [6.796, 8.162, 7.559], [7.65, 5.815, 6.703], [4.055, 0.388, 8.139], [0.745, 3.134, 7.561], [3.692, 0.192, 10.784], [5.27, 6.946, 22.271], [9.021, 1.95, 20.165], [5.315, 0.755, 18.259], [8.679, 5.861, 18.552], [5.269, 3.062, 23.744], [6.987, 8.566, 19.659], [3.519, 4.358, 23.374], [1.753, 0.519, 18.258], [1.77, 3.062, 23.747], [7.021, 9.609, 23.372], [10.52, 0.579, 21.986], [7.019, 3.108, 21.79], [8.792, 7.177, 20.137], [5.272, 8.314, 23.742], [5.269, 0.254, 23.796], [3.458, 4.692, 17.872], [3.518, 3.107, 21.79], [1.719, 6.076, 18.424], [3.52, 9.608, 23.372], [8.673, 8.226, 16.321], [7.017, 4.358, 23.374], [10.569, 3.326, 19.668], [8.474, 3.263, 16.565], [1.782, 4.549, 19.793], [3.52, 0.58, 21.982], [9.844, 5.611, 15.613], [8.768, 6.944, 22.272], [10.523, 8.359, 21.786], [5.42, 9.795, 19.868], [8.663, 9.727, 19.744], [10.52, 9.606, 23.373], [1.826, 1.96, 20.078], [3.521, 5.831, 21.985], [1.548, 3.802, 16.175], [6.982, 4.697, 18.171], [1.769, 6.944, 22.27], [8.25, 1.627, 11.348], [0.134, 2.003, 18.087], [10.4, 4.668, 18.034], [8.77, 8.313, 23.743], [8.769, 0.255, 23.801], [6.948, 3.378, 19.7], [3.632, 10.118, 18.232], [5.289, 7.24, 20.117], [10.52, 3.106, 21.792], [8.984, 0.806, 18.465], [10.476, 8.575, 19.641], [3.472, 3.34, 19.704], [5.147, 4.504, 19.833], [5.271, 1.695, 22.272], [3.521, 8.357, 21.788], [1.769, 5.504, 23.797], [5.269, 5.504, 23.799], [5.309, 5.996, 18.326], [1.77, 1.694, 22.274], [8.771, 3.064, 23.747], [4.131, 8.512, 15.654], [7.14, 1.737, 18.596], [8.766, 5.504, 23.8], [7.018, 5.83, 21.984], [1.589, 7.15, 20.103], [7.023, 8.359, 21.787], [1.769, 8.313, 23.741], [7.022, 0.582, 21.984], [1.77, 0.254, 23.8], [3.628, 8.689, 19.691], [10.519, 4.358, 23.376], [10.405, 7.155, 18.094], [7.042, 7.146, 18.241], [8.756, 4.454, 19.973], [8.772, 1.696, 22.275], [10.517, 5.83, 21.986], [5.083, 1.969, 20.008], [3.456, 7.188, 18.348], [6.686, 9.694, 17.679], [8.538, 0.617, 16.388], [1.533, 7.625, 16.187], [3.957, 6.46, 13.91], [6.229, 7.617, 14.449], [7.398, 2.079, 15.696], [10.512, 9.947, 18.128], [1.965, 10.489, 16.313], [6.989, 10.043, 14.628], [3.166, 3.457, 16.621], [5.861, 1.562, 16.432], [2.159, 9.22, 13.841], [3.616, 2.716, 13.616], [10.129, 2.687, 14.6], [10.174, 3.859, 16.081], [7.644, 9.589, 16.191], [2.474, 9.025, 15.556], [10.221, 7.389, 15.767], [8.565, 4.442, 12.719], [4.18, 3.334, 15.253], [3.381, 2.159, 17.86], [9.561, 2.59, 10.986]]}, "run_times": ["melt and quench of 2 cells with the learned potential PET-MAD, 64 runs (168 atoms): 2,103 to 5,665 s each on 4 vCPUs (AMD EPYC, Intel Xeon).", "r²SCAN relaxation, 126 runs (168 atoms): 106 to 608 s each on 16 vCPUs (AMD EPYC, Intel Xeon).", "HSE06 single point, 4 runs (168 atoms): 455 to 755 s each on 16 vCPUs (AMD EPYC)."]}